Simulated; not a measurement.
{"formula": "Tb(HCO2)3", "space_group": "R3m", "property": "refractive index and optical absorption", "method": {"name": "r²SCAN by independent particles, moved to HSE06's gap, without excitons, local fields, phonons or spin–orbit coupling", "program": "our DFT code"}, "notes": ["The 4f electrons of Tb are held in the core, so every transition from or to them is missing, and the real crystal can absorb light below these onsets.", "Coordinates of k are in the reciprocal axes of the conventional cell.", "The remaining notes are on the crystal's structure and ground state.", "Tb is calculated as trivalent, with its 4f electrons held in the core, so their moment and levels are left out. Its PAW file is pslibrary's, regenerated with an added f projector that was set by agreement with VASP.", "Tb's filled 4f level can really lie above the anions' bands, and narrow the gap greatly.", "The gap in r²SCAN is usually too narrow, unless a real 4f level lies inside it."], "structure": {"cell": {"a": 10.377, "c": 3.968}, "sites": [["Tb", "3a", 0, 0, 0], ["H", "9b", 0.1614, 0.8386, 0.4752], ["C", "9b", 0.1797, 0.8203, 0.212], ["O", "9b", 0.1317, 0.8683, 0.9836], ["O", "9b", 0.2493, 0.7507, 0.1608]], "relaxed_in": "r²SCAN", "starting_structure": "a calculated one from the Materials Project"}, "values": {"refractive_index_at_long_wavelengths": 1.71, "electronic_permittivity": 2.92, "refractive_index_at_589_nm": 1.73, "refractive_index_at_589_nm_by_polarisation": {"across c": 1.74, "along c": 1.71}, "birefringence_at_long_wavelengths": 0.021, "birefringence_at_589_nm": 0.025, "abbe_number": 54, "onset_of_direct_absorption_at_1_per_μm_eV": 6.12, "onset_above_band_gap_eV": 0.24, "onset_of_direct_absorption_at_10_per_μm_eV": 7.01, "direct_absorption_at_589_nm_per_μm": 0, "efficiency_of_an_ideal_solar_cell_0.5_μm_thick_by_direct_absorption_percent": 0.0}, "ground_state": {"method": "r²SCAN", "program": "our DFT code", "energy_above_hull_meV_per_atom": 128, "magnetic_order_without_4f_moments": "none"}, "notes_on_the_results": {"notes": ["Every transition is moved up by 1.31 eV, which makes the least direct gap 5.89 eV, as in HSE06. That is also its band gap.", "The transition across r²SCAN's least direct gap, at the zone-boundary point k = (0, 1, 0.5), is weak: its Kane energy 2|p|²/m is 0.18 eV, as a mean over polarisations (0.13 across c and 0.28 along c). Several states lie at each end, and the Kane energy is summed over those at one end. The first transition at that point whose mean Kane energy is 1 eV or more lies 1.08 eV higher.", "Some polarisation reaches 1 per μm at 5.95 eV, and at 6.29 eV all of them do, a spread of 0.35 eV. By axis, it is first reached at 6.29 eV across c and 5.95 eV along c.", "Up to 13 eV, the mean ε₂, smoothed, has peaks of 3.7 at 7.8 eV, 2.2 at 9.3 eV and 3.5 at 11.0 eV.", "The onsets share the error of HSE06's gap. In our tests on crystals other than halides to which it gave 4 to 6 eV, HSE06 missed 14 measured band gaps by 0.4 eV on average, nearly always too narrow, and 28 edges of absorption by as much, either way."], "on_the_method": {"known_error": "We have no test with 4f electrons held in the core, and in our tests on 54 other crystals with direct gaps over 1.2 eV, it missed the refractive index measured below the gap by 3% on average."}}, "run_times": {"this_property": ["Our DFT code, HSE06 single point with band energies (13 atoms, 54 k-points, bands at 1 k-point): 16 s on 16 vCPUs (AMD EPYC).", "Our DFT code, r²SCAN single point with independent-particle optics, 2 runs (13 atoms, 175 k-points): 16 s (1 k-point for the optics, 27 empty bands) and 4.0 min (37 empty bands) on 4 vCPUs (AMD EPYC).", "Together these used 21 vCPU-minutes."]}}